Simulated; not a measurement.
{"formula": "Ba3NiIr2O9", "space_group": "P6_3/mmc", "property": "band gap", "method": {"name": "HSE06, without phonons or spin–orbit coupling", "program": "dft", "known_error": "In our tests on 44 magnetic insulators of 3d metals, HSE06 missed the measured gap, mostly an edge of absorption, by 0.7 eV on average, and was usually too wide."}, "notes": ["Those differ slightly, which adds to the error of any difference between the runs, and can by itself fail a check.", "The least direct gap is taken within one spin.", "HSE06's band edges were sought on its k-mesh, at points where the ground state's bands lie at or near their edges, and where its own levels pointed to a narrower gap. So a place that symmetry doesn't fix is usually taken from those bands, and is only rough.", "HSE06 with spin–orbit coupling isn't set up here for magnets.", "Spin–orbit coupling, which is left out, may change this gap.", "An atomic sphere holds only a third to three quarters of a 4d or 5d ion's spin.", "Coordinates of k are in the reciprocal axes of the conventional cell.", "The remaining notes are on the crystal's structure and ground state.", "The magnetic orders were compared without spin–orbit coupling, which is strong on Ir, and can change which is lowest.", "r²SCAN+U can choose the wrong magnetic order, or give one to a crystal that really has none."], "caution": "Some of these results are doubtful; see the notes after them.", "structure": {"cell": {"a": 5.765, "c": 14.234}, "sites": [["Ba", "2b", 0, 0, 0.25], ["Ba", "4f", "1/3", "2/3", 0.0856], ["Ni", "2a", 0, 0, 0], ["Ir", "4f", "1/3", "2/3", 0.6563], ["O", "6h", 0.5139, 0.0278, 0.25], ["O", "12k", 0.1706, 0.3412, 0.5824]], "relaxed_in": "r²SCAN+U (U = 2.4 eV on Ni)", "starting_structure": "a calculated one from the Materials Project"}, "values": {"band_gap_eV": 0.82, "gap_type": "indirect, but nearly direct", "valence_top_at": "near k = (0.2, 0.2, 0)", "conduction_bottom_at": "near k = (0.4, 0.2, 0)", "least_direct_gap_eV": 0.84, "least_direct_gap_at": "M", "band_gap_with_spin_orbit_eV": null, "sizes_of_the_largest_moments_within_atomic_spheres_μB": {"Ni": 1.76, "Ir": 0.89, "O": 0.23}}, "ground_state": {"method": "r²SCAN+U", "program": "dft", "energy_above_hull_meV_per_atom": 10, "band_gap_eV": 0.0, "band_gap_with_spin_orbit_eV": 0.0, "magnetic_order": "ferromagnetic"}, "notes_on_the_results": {"notes": ["Both edges belong to the minority spin.", "HSE06's state is the lower of two that were found with the d or f orbitals filled differently, by 14 meV per atom.", "HSE06 can hold up moments and open a false gap in a compound of a 4d or 5d metal that is really a metal, as many ruthenates and molybdates are.", "The structure was relaxed as a metal's, since r²SCAN+U leaves it no gap.", "The remaining notes are on the crystal's structure and ground state.", "The Ir ions lie on a symmetry axis and, by a rough count from the net moment, may have their d level partly filled. Uniform strains that split it led to no clearly lower state, but no run started from a Jahn–Teller distortion that alternates from ion to ion. So r²SCAN+U could have missed a gap that needs such a distortion, or an order of the orbitals or charges.", "The crystal comes out as a metal with its U, which suits insulators: a U favours moments, and an order of charges or orbitals that would open a gap can be missed.", "Spin–orbit coupling takes the ground state's density of states at the Fermi level from 0.43 to 0.26 per eV per atom."]}, "run_times": {"this_property": ["HSE06 single point with band energies, 3 runs (30 atoms, 50 k-points, spin-polarised): from 8.1 min (bands at 6 k-points) to 21 min (bands at 10 k-points) on 32 vCPUs (AMD EPYC), summing to 47 min.", "PBEsol+U single point (30 atoms, 9 k-points, spin-polarised): 17 s on 4 vCPUs (AMD EPYC).", "PBEsol+U search for the lowest filling of the orbitals (30 atoms, 9 k-points, spin-polarised, light settings): 9.7 min on 4 vCPUs (AMD EPYC).", "PBEsol+U single point, 3 runs (30 atoms, 9 k-points, spin-polarised): 13 to 30 s each on 4 vCPUs (AMD EPYC), summing to 64 s.", "Together these used 26 vCPU-hours."]}}